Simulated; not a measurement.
{"formula": "Li2TaO3", "space_group": "Immm", "property": "lattice thermal conductivity", "of": {"temperature_K": 600}, "method": {"name": "the phonons' Boltzmann equation by relaxation times, with three-phonon and isotope scattering but none by electrons, and wave-like tunnelling between branches, on forces from r²SCAN", "program": "The DFT code and phono3py 4.13, with our own scripts for the force constants", "known_error": "In our tests near 300 K, some in PBEsol, crystals that were too anharmonic for this method or had imaginary modes came out at 0.3 to 4 times the measured value."}, "notes": ["The crystal is taken as perfectly ordered, and any mixing of its elements on one kind of site, as in a solid solution, would usually lower the conductivity, and greatly if their masses differ widely.", "In r²SCAN the crystal has no gap, or one of under 0.1 eV. Heat that electrons carry, which is most of a good metal's, is left out, and so is their scattering of phonons. In our test, InAs, InSb and black phosphorus, whose calculated gaps are under 0.1 eV, came within 13% of their measured conductivities. Cu, TiC and θ-TaN came within 15% of the lattice's part in published calculations that have that scattering, but W was 4 times as high. Al was about 2 to 3.5 times as high as published even without it. TiN, HfN, TaC and NbC, which were checked for their high values, were 4 to 9 times as high as published lattice parts.", "An element's sites are numbered in the order in which the structure lists them.", "The supercells' electrons are smeared by 0.2 eV, which weakens any anomaly that comes from the Fermi surface.", "Wavevectors q are in the reciprocal axes of the conventional cell.", "The values leave out spin–orbit coupling."], "caution": "Some of these results are doubtful; see the notes after them.", "structure": {"cell": {"a": 2.863, "b": 3.998, "c": 9.543}, "sites": [["Li", "4i", 0, 0, 0.3101], ["Ta", "2a", 0, 0, 0], ["O", "2d", 0.5, 0, 0.5], ["O", "4j", 0.5, 0, 0.1607]], "relaxed_in": "r²SCAN", "starting_structure": "a calculated one from the Alexandria database"}, "values": {"conductivity_W_per_m_K": null}, "ground_state": {"method": "r²SCAN", "program": "dft", "energy_above_hull_meV_per_atom": 100, "magnetic_order": "none"}, "notes_on_the_results": {"notes": ["The conductivity isn't settled, since the fitted force constants give imaginary phonons, among them one of 201i cm⁻¹ at q = (5/13, 2/9, 1/5) (in the Brillouin zone of Immm), moving the atoms mostly along a, with 85% of its kinetic energy on Ta and 14% on O (14% on O2). That may be the fit's error or a real instability.", "With the imaginary modes simply left out, phono3py gives 13 W/(m K) at 600 K, as a mean over directions, with principal values from 3.2 to 25. That is by relaxation times and tunnelling, and without four-phonon scattering. It may be far off, and counts as no value. In our test in DFT, five real crystals with modes of up to 110i cm⁻¹ came out at 0.3 to 1.9 times their measured conductivities.", "A separate calculation of its harmonic spectrum, by frozen waves, found no imaginary mode at its own wavevectors."]}, "run_times": {"this_property": ["Drawing of randomly displaced supercells: 1 s on 4 vCPUs (AMD EPYC).", "r²SCAN single point, 128 runs: from 6 s (18 atoms, 135 k-points) to 22 s (30 atoms, 175 k-points) on 16 vCPUs (AMD EPYC), summing to 24 min.", "r²SCAN single point, 32 runs (18 atoms): from 15 s (90 k-points) to 23 s (100 k-points) on 4 vCPUs (AMD EPYC), summing to 10 min.", "phono3py, harmonic phonons, after a fit of force constants to given forces (6 atoms, 2,210 q-points): 14 s on 16 vCPUs (AMD EPYC).", "phono3py, phonon Boltzmann transport by relaxation times with three-phonon scattering, after a fit of force constants to given forces (6 atoms, 2,210 q-points): 3.7 min on 16 vCPUs (AMD EPYC).", "Together these used 8.1 vCPU-hours."]}}